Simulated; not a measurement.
{"formula": "La3IrAl3Sn2", "space_group": "P-62m", "property": "electric field gradients and quadrupole couplings", "method": {"name": "r²SCAN", "program": "dft", "known_error": "These runs use's own PAW data, which differ from the ground state's."}, "notes": ["The gradients are for atoms at rest. Vzz is the tensor's principal value of largest size. A coupling is the size of eQVzz/h, for the isotope's tabulated quadrupole moment Q (Stone, IAEA, INDC(NDS)-0833, 2021).", "Spin–orbit coupling is left out, which can move the gradients at and beside Ir and Sn. In our tests it moved some heavy elements' by next to nothing, and Bi's in Bi₂Se₃ by over half."], "caution": "Some of these results are doubtful; see the notes after them.", "values": {"sites": {"La": {"Vzz_1e21_V_per_m2": -4.36, "asymmetry": 0.17, "isotope": "139La", "quadrupole_coupling_size_MHz": 21.7, "highest_NQR_line_MHz": 4.64}, "Ir": {"Vzz_1e21_V_per_m2": 2.14, "asymmetry": 0.0, "Vzz_axis": "along c", "isotope": "191Ir", "quadrupole_coupling_size_MHz": 42.3, "highest_NQR_line_MHz": 21.1}, "Al": {"Vzz_1e21_V_per_m2": -2.81, "asymmetry": 0.02, "isotope": "27Al", "quadrupole_coupling_size_MHz": 9.95, "highest_NQR_line_MHz": 2.99}, "Sn": {"Vzz_1e21_V_per_m2": -21.8, "asymmetry": 0.0}}}, "structure": {"cell": {"a": 7.572, "c": 4.492}, "sites": [["La", "3f", 0.3941, 0, 0], ["Ir", "1a", 0, 0, 0], ["Al", "3g", 0.7906, 0, 0.5], ["Sn", "2d", "1/3", "2/3", 0.5]], "relaxed_in": "r²SCAN", "starting_structure": "a calculated one from the Alexandria database"}, "ground_state": {"method": "r²SCAN", "program": "dft", "energy_above_hull_meV_per_atom": 105, "magnetic_order": "none"}, "notes_on_the_results": {"notes": ["By Löwdin's projections in the DFT code, Ir's d orbitals hold 8.00 electrons, and dxy + dx²−y² − (dxz + dyz)/2 − dz² is +0.18, with z along the axis of Vzz. These counts move charge from anions to cations, so they compare only between sites with like neighbours, and to about 0.03 electron. A positive imbalance makes Vzz more positive, but uneven p orbitals, which aren't counted, often outweigh it.", "The gradient at Ir is less sure than the known error says.", "At La, Al and Sn, a coarser mesh of k-points may change the gradient by up to a quarter, or by 0.04 × 10²¹ V/m² where it is small."]}, "run_times": {"this_property": ["r²SCAN single point with electric field gradients (9 atoms, 2,178 k-points): 2.5 min on 4 vCPUs (Intel Xeon).", "r²SCAN single point with electric field gradients on a coarser k-mesh as a check (9 atoms, 1,134 k-points): 36 s on 4 vCPUs (Intel Xeon).", "r²SCAN single point (9 atoms, 539 k-points): 21 s on 4 vCPUs (AMD EPYC).", "Together these used 14 vCPU-minutes."]}}